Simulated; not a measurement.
{"material": "amorphous SiO₂/largely crystalline HfO₂ with an oxide layer of 75% In and 25% Ti", "family": "dipole layers between amorphous silica and largely crystalline hafnia", "design": {"dopant": "In", "codopant": "Ti", "share": 25}, "added_cations_1e14_per_cm2": {"In": 5.44, "Ti": 1.81}, "method": "Learned potentials made this structure. NEP89 quenched the two films, and PET-MAD relaxed them, and then, with every mass set to 25 u, melted the middle of the stack at 5000 K, held it at 3200 K for 4.5 ps, cooled it to 1400 K in 9 ps and then to 100 K, and relaxed it. r²SCAN at 500 eV (PAW, Γ point, dipole correction) then relaxed it for up to 12 steps, towards 0.12 eV/Å. Atoms tagged 0 stayed where the potentials put them, and those tagged 2 moved as one body. The undoped stacks' and crystalline oxides' values were calculated beforehand in the DFT code, with the same PAW files. A threshold shift is the vacuum step of a blank, which is the same stack with a layer of HfO₂, less this stack's.", "check_against_measurements": "This method missed its check: for six elements, differences between mean shifts were 0.32 V off, where 0.25 was allowed and predicting no change gives 0.44. That supports a large change's direction, and not its size. The other quantities are unchecked. No measured shift was compared for In. Measured with Ti alone, in other stacks: about +0.25 V for 1 nm of its oxide (Maeng et al., Applied Physics Letters 96, 082905, 2010).", "limits": "There is no silicon channel, gate metal or fixed charge, and the layer was put at the interface by hand. The potentials have no explicit long-range electrostatics. PET-MAD's energies favour large dipoles more than r²SCAN's do, so it probably exaggerates differences between layers. The slab's free faces can set its gap. The melt's height is fixed by an assumed volume for each oxide, which the added thickness mostly repeats.", "note": "This is one small glass. Its step scatters from glass to glass by 0.6 to 1.2 V, depending on the layer, so only the mean of many is a prediction. A state's shares are as the DFT code divides it among the atoms, and another division would give other shares.", "zero_of_the_shifts": "The blank only adds HfO₂ to HfO₂, which should shift nothing, yet its vacuum step lies 0.26 ± 0.05 V from that of the stack with no layer, for an unknown cause. So the zero of these shifts is unsure by about that much, and those from the blank were mostly more negative than the measured ones. This layer's mean shift is negative from the blank and positive from the stack with no layer, so the calculation doesn't show which way it moves a threshold.", "threshold_shift_of_all_cells_V": {"mean": -0.043, "standard_error": 0.065, "cells": 127, "mean_from_the_stack_with_no_layer": 0.22}, "r2SCAN": {"vacuum_step_hafnia_less_silica_eV": -2.005, "slab_gap_eV": 2.922, "highest_filled_state_shares": {"O": 0.95, "Si": 0.03, "Hf": 0.0, "In": 0.02, "Ti": 0.0}, "lowest_empty_state_shares": {"O": 0.23, "Si": 0.0, "Hf": 0.05, "In": 0.02, "Ti": 0.7}, "threshold_shift_V": 0.446, "largest_force_left_eV_per_angstrom": 0.074, "dopants": {"In": {"effective_coordination_number": 4.65, "oxygen_bond_angstrom": 2.087, "share_of_its_oxygens_on_Si": 0.32, "share_of_its_oxygens_on_Hf": 0.76}, "Ti": {"effective_coordination_number": 4.93, "oxygen_bond_angstrom": 1.94, "share_of_its_oxygens_on_Si": 0.11, "share_of_its_oxygens_on_Hf": 0.89}}, "Si_O_Si_bridges": 42, "oxygens_on_one_Si": 12, "O_O_bonds": 0}, "structure_from_the_learned_potentials": {"cell_angstrom": [10.5, 10.5, 29.0], "elements": "O O Si O O O O Si Si O O Si O O O Si O O Si Si Si O O Si O O O Si O O Si Si O O O O O Si Si O O O Si Si O O Si O O Si O O O O O O O O O Si O Si Si O O O O Si Si O O Si O Hf O Hf O Hf Hf O O Hf Hf O O O O Hf O O O O O O O Hf O Hf O Hf O Hf O O Hf O O Hf O O O Hf O Hf O O O O O Hf O O O Hf O O O O Hf Hf O Hf Hf Hf O O O Hf O O O O O Hf In O O O O O In O O In Ti O O O In In O Ti In O O", "tags": "011101000101001110010010000011001100010010101110111010100001101011110111112211121121222211222112111112122111222222221111121112121221121222211222111111111111111111111", "positions_angstrom": [[2.293, 9.936, 7.178], [7.734, 0.684, 10.07], [1.932, 8.273, 12.864], [2.734, 5.263, 10.785], [10.026, 10.475, 7.383], [6.867, 7.969, 12.519], [7.614, 9.796, 6.074], [3.198, 8.731, 6.584], [0.568, 2.601, 8.651], [3.623, 1.405, 12.676], [9.346, 1.275, 5.286], [3.166, 1.424, 14.23], [1.461, 1.271, 8.659], [9.196, 4.045, 5.418], [4.105, 0.534, 15.232], [6.487, 5.962, 9.756], [5.715, 2.697, 11.957], [6.15, 9.936, 8.23], [1.002, 10.329, 8.078], [0.49, 1.073, 15.388], [3.392, 6.002, 7.46], [3.493, 7.612, 7.736], [6.739, 4.387, 10.123], [0.441, 7.893, 5.783], [5.853, 1.203, 6.268], [0.282, 7.858, 7.425], [1.754, 5.787, 7.526], [6.083, 5.442, 6.725], [6.82, 4.916, 12.69], [5.093, 0.521, 10.576], [0.398, 6.431, 8.235], [9.341, 2.633, 6.207], [5.142, 6.517, 10.394], [3.682, 2.788, 10.339], [2.081, 8.043, 5.512], [0.166, 2.857, 7.109], [4.703, 9.292, 6.102], [3.027, 4.102, 9.682], [6.062, 10.117, 6.614], [10.09, 9.16, 5.202], [8.535, 4.977, 14.673], [6.029, 2.026, 8.729], [1.216, 5.728, 11.116], [9.2, 10.286, 5.978], [0.709, 9.557, 9.543], [1.513, 3.755, 9.216], [10.467, 9.718, 10.996], [9.614, 5.577, 7.64], [9.995, 0.744, 11.306], [4.495, 1.836, 11.375], [9.684, 2.519, 9.477], [6.267, 6.156, 8.168], [1.372, 6.784, 12.367], [4.55, 5.86, 6.259], [3.313, 8.677, 12.17], [10.116, 6.56, 5.272], [7.469, 5.895, 5.952], [5.995, 3.833, 6.729], [8.076, 2.392, 7.187], [6.253, 0.583, 9.419], [4.998, 4.428, 18.187], [9.087, 5.544, 6.063], [8.893, 1.708, 10.623], [3.85, 4.76, 8.43], [0.834, 9.311, 12.299], [0.531, 6.492, 9.827], [7.802, 6.758, 10.327], [8.216, 7.625, 11.633], [6.465, 2.39, 7.211], [8.25, 2.802, 11.646], [9.125, 8.803, 11.052], [6.901, 3.738, 11.606], [6.31, 4.392, 20.227], [8.204, 4.083, 19.392], [4.715, 0.567, 21.788], [8.207, 1.829, 23.367], [4.374, 2.245, 17.392], [7.978, 0.614, 19.537], [8.312, 7.849, 19.698], [6.453, 2.98, 23.796], [8.29, 3.448, 17.65], [4.898, 3.98, 16.271], [9.953, 4.414, 22.265], [7.966, 6.03, 18.642], [4.714, 5.817, 21.783], [9.96, 0.538, 23.741], [1.204, 0.572, 21.784], [4.709, 7.076, 23.364], [9.959, 10.366, 15.747], [7.615, 7.69, 15.689], [9.963, 8.23, 23.794], [8.21, 8.545, 21.981], [4.712, 8.544, 21.976], [7.651, 0.454, 17.474], [0.28, 4.584, 11.731], [4.708, 1.829, 23.367], [6.926, 9.5, 20.142], [4.219, 8.563, 18.658], [10.13, 4.422, 20.155], [7.115, 6.348, 14.081], [6.501, 1.934, 19.57], [1.205, 1.829, 23.366], [2.965, 9.467, 20.148], [1.204, 3.296, 21.975], [1.206, 7.08, 23.361], [3.079, 4.393, 20.182], [8.105, 8.499, 17.872], [1.682, 3.817, 16.137], [6.464, 0.538, 23.739], [4.707, 3.291, 21.972], [2.956, 5.787, 23.726], [9.96, 9.666, 22.268], [8.203, 5.822, 21.784], [2.956, 4.41, 22.262], [8.204, 3.295, 21.977], [1.199, 5.82, 21.781], [6.335, 5.483, 16.09], [5.918, 7.416, 19.12], [0.786, 5.162, 15.202], [2.828, 0.732, 17.858], [10.499, 7.364, 19.366], [2.957, 8.227, 23.792], [6.35, 2.605, 15.617], [4.754, 2.869, 19.5], [6.993, 10.189, 15.206], [6.458, 5.787, 23.74], [9.642, 9.589, 20.079], [6.457, 8.228, 23.798], [5.778, 0.794, 16.368], [6.463, 9.662, 22.27], [8.215, 0.571, 21.786], [0.874, 2.489, 19.723], [1.116, 9.12, 19.397], [6.456, 4.414, 22.267], [2.96, 6.961, 19.089], [9.955, 2.981, 23.794], [2.957, 0.538, 23.735], [8.209, 7.077, 23.368], [2.956, 2.978, 23.792], [5.032, 6.649, 14.01], [9.42, 2.068, 19.729], [1.209, 8.546, 21.97], [9.954, 5.788, 23.736], [2.96, 9.662, 22.267], [3.557, 7.117, 15.389], [1.545, 1.605, 16.572], [3.252, 5.175, 16.228], [0.974, 0.604, 18.882], [8.916, 6.862, 12.907], [2.975, 1.87, 19.549], [4.874, 7.485, 12.08], [1.217, 3.838, 18.165], [2.07, 8.117, 14.476], [4.673, 5.839, 19.701], [6.765, 6.946, 17.2], [1.61, 0.86, 14.218], [10.235, 2.513, 15.193], [4.923, 7.711, 16.873], [10.219, 5.345, 13.512], [1.292, 5.691, 19.506], [4.755, 10.35, 17.935], [8.29, 9.601, 16.246], [8.352, 3.266, 15.675], [3.23, 2.962, 14.907], [2.332, 9.219, 17.71]]}, "structure_after_r2SCAN": {"cell_angstrom": [10.5, 10.5, 29.0], "elements": "O O Si O O O O Si Si O O Si O O O Si O O Si Si Si O O Si O O O Si O O Si Si O O O O O Si Si O O O Si Si O O Si O O Si O O O O O O O O O Si O Si Si O O O O Si Si O O Si O Hf O Hf O Hf Hf O O Hf Hf O O O O Hf O O O O O O O Hf O Hf O Hf O Hf O O Hf O O Hf O O O Hf O Hf O O O O O Hf O O O Hf O O O O Hf Hf O Hf Hf Hf O O O Hf O O O O O Hf In O O O O O In O O In Ti O O O In In O Ti In O O", "tags": "011101000101001110010010000011001100010010101110111010100001101011110111112211121121222211222112111112122111222222221111121112121221121222211222111111111111111111111", "positions_angstrom": [[2.293, 9.936, 7.178], [7.754, 0.716, 10.063], [1.944, 8.328, 12.778], [2.761, 5.236, 10.784], [10.026, 10.475, 7.383], [6.877, 8.074, 12.349], [7.614, 9.796, 6.074], [3.198, 8.731, 6.584], [0.568, 2.601, 8.651], [3.723, 1.333, 12.609], [9.346, 1.275, 5.286], [3.172, 1.445, 14.11], [1.461, 1.271, 8.659], [9.196, 4.045, 5.418], [3.997, 0.555, 15.229], [6.512, 5.951, 9.741], [5.745, 2.688, 11.867], [6.15, 9.936, 8.23], [1.002, 10.329, 8.078], [0.505, 1.187, 15.137], [3.392, 6.002, 7.46], [3.493, 7.612, 7.736], [6.825, 4.384, 10.081], [0.441, 7.893, 5.783], [5.853, 1.203, 6.268], [0.282, 7.858, 7.425], [1.754, 5.787, 7.526], [6.083, 5.442, 6.725], [6.796, 4.903, 12.65], [5.124, 0.475, 10.543], [0.398, 6.431, 8.235], [9.341, 2.633, 6.207], [5.173, 6.455, 10.426], [3.683, 2.753, 10.297], [2.081, 8.043, 5.512], [0.166, 2.857, 7.109], [4.703, 9.292, 6.102], [3.033, 4.084, 9.67], [6.062, 10.117, 6.614], [10.09, 9.16, 5.202], [8.588, 5.14, 14.547], [6.029, 2.026, 8.729], [1.25, 5.723, 11.095], [9.2, 10.286, 5.978], [0.758, 9.559, 9.535], [1.514, 3.755, 9.218], [10.471, 9.752, 10.949], [9.614, 5.577, 7.64], [10.026, 0.775, 11.295], [4.536, 1.809, 11.301], [9.684, 2.545, 9.474], [6.267, 6.156, 8.168], [1.428, 6.803, 12.338], [4.55, 5.86, 6.259], [3.251, 8.774, 11.974], [10.116, 6.56, 5.272], [7.469, 5.895, 5.952], [5.995, 3.833, 6.729], [8.076, 2.392, 7.187], [6.284, 0.585, 9.401], [5.113, 4.468, 17.9], [9.087, 5.544, 6.063], [8.912, 1.732, 10.625], [3.85, 4.76, 8.43], [0.757, 9.29, 12.277], [0.553, 6.497, 9.825], [7.825, 6.793, 10.219], [8.228, 7.705, 11.484], [6.465, 2.39, 7.211], [8.278, 2.808, 11.671], [9.108, 8.885, 10.888], [6.93, 3.735, 11.564], [6.466, 4.471, 19.915], [8.344, 4.032, 19.087], [4.874, 0.672, 21.468], [8.366, 1.933, 23.047], [4.573, 2.293, 17.13], [8.156, 0.639, 19.2], [8.492, 7.869, 19.422], [6.612, 3.084, 23.476], [8.362, 3.456, 17.329], [4.967, 4.023, 15.979], [10.112, 4.519, 21.945], [8.144, 6.06, 18.336], [4.873, 5.921, 21.463], [10.119, 0.643, 23.422], [1.363, 0.677, 21.464], [4.868, 7.181, 23.044], [9.961, 10.484, 15.462], [7.727, 7.728, 15.498], [10.122, 8.334, 23.474], [8.369, 8.649, 21.661], [4.871, 8.648, 21.656], [7.722, 0.521, 17.154], [0.317, 4.608, 11.754], [4.867, 1.934, 23.047], [7.014, 9.61, 19.846], [4.5, 8.684, 18.544], [10.266, 4.474, 19.852], [7.123, 6.439, 13.894], [6.754, 2.055, 19.284], [1.364, 1.934, 23.046], [3.138, 9.585, 19.869], [1.363, 3.401, 21.655], [1.365, 7.184, 23.041], [3.22, 4.456, 19.876], [8.263, 8.603, 17.644], [1.72, 3.906, 15.91], [6.623, 0.643, 23.419], [4.866, 3.395, 21.652], [3.116, 5.892, 23.407], [10.119, 9.771, 21.948], [8.362, 5.927, 21.464], [3.115, 4.514, 21.942], [8.364, 3.4, 21.657], [1.358, 5.924, 21.461], [6.383, 5.541, 15.852], [6.154, 7.438, 18.943], [0.784, 5.361, 15.215], [2.983, 0.747, 17.463], [10.646, 7.401, 19.066], [3.116, 8.331, 23.473], [6.407, 2.633, 15.264], [4.926, 2.896, 19.196], [6.996, 10.158, 14.939], [6.617, 5.892, 23.42], [9.805, 9.64, 19.78], [6.616, 8.333, 23.478], [5.902, 0.85, 16.102], [6.622, 9.767, 21.95], [8.374, 0.676, 21.466], [1.073, 2.48, 19.438], [1.322, 9.131, 19.086], [6.615, 4.518, 21.947], [3.118, 7.094, 18.92], [10.114, 3.085, 23.474], [3.116, 0.642, 23.415], [8.368, 7.181, 23.048], [3.115, 3.083, 23.472], [5.06, 6.833, 13.876], [9.596, 2.102, 19.39], [1.368, 8.651, 21.65], [10.113, 5.893, 23.417], [3.119, 9.767, 21.948], [3.625, 7.233, 15.32], [1.555, 1.678, 16.332], [3.335, 5.221, 15.987], [1.163, 0.596, 18.58], [8.927, 6.952, 12.752], [3.137, 1.918, 19.191], [4.868, 7.661, 11.949], [1.377, 3.88, 17.92], [2.15, 8.233, 14.38], [4.812, 5.883, 19.374], [6.915, 6.941, 17.0], [1.621, 0.924, 13.986], [10.309, 2.65, 14.913], [5.065, 7.733, 16.767], [10.293, 5.539, 13.473], [1.444, 5.735, 19.194], [4.944, 10.418, 17.707], [8.344, 9.623, 15.965], [8.386, 3.334, 15.34], [3.282, 3.002, 14.707], [2.571, 9.23, 17.432]]}, "run_times": ["melt and quench of 2 cells with the learned potential PET-MAD, 64 runs (165 atoms): 2,012 to 5,506 s each on 4 vCPUs (AMD EPYC, Intel Xeon).", "r²SCAN relaxation, 127 runs (165 atoms): 102 to 1,129 s each on 16 vCPUs (AMD EPYC, Intel Xeon).", "HSE06 single point, 4 runs (165 atoms): 474 to 1,427 s each on 16 vCPUs (AMD EPYC, Intel Xeon)."]}